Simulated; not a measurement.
{"formula": "Pb2ZrTiO6", "space_group": "R3m", "property": "a dopant's or impurity's charge states, levels and formation energy", "of": {"defect": "Be on Pb's site", "site": ["Pb", "3a", 0, 0, 0]}, "series": ["Guests on Pb's site in Pb2ZrTiO6 (R3m)", "Be on Pb's site in different crystals"], "results": {"r²SCAN": {"method": {"name": "r²SCAN supercell at one k-point, searched from several starting structures in PBEsol, corrected for its size, and set against HSE06's band edges", "program": "VASP 6.6.1 for the supercells and the alignment of the band edges, and our DFT code for the host's permittivities, gap in HSE06 and competing phases, with our own scripts for the search, the relaxations and the size correction", "known_error": "As it's run here, against 16 measured levels of s and p elements on a site (12 in Si or Ge), this method was 0.09 eV off on average, or 7% of the gap (34% at worst), where guessing mid-gap is 31% off. That passed our mark. It gave no value for 2 more. The tests of the method as it's run here weren't blind: the calculation, and our rules for which values count, were refined after results on those cases had been seen, though nothing was fitted to them. Formation energies were checked only for 8 interstitial 3d metals in Si, and were 0.43 eV (16%) from measured ones on average, and mostly too low.", "formation_energies": "They are VASP's, and aren't shifted to our DFT code's, since no repeat in that code gave one. Only one of the host's elements is set by our DFT code's formation energy of the host. VASP's PAW files here are lighter, and on 247 binary compounds such files' formation energies differed from our DFT code's by 2% on average, but by up to 0.6 eV an ion in oxides."}, "values": {"stable_charges": null, "transition_levels": null, "formation_energy_with_fermi_level_at_valence_band_top_eV": null, "formation_energy_with_fermi_level_in_mid_gap_eV": null}}, "HSE06": {"method": {"name": "HSE06 supercell at one k-point, with the atoms relaxed from where r²SCAN left them after a search in PBEsol, and corrected for its size", "program": "Our DFT code, after the semilocal runs in VASP 6.6.1, with our own scripts for the search, the relaxations and the size correction", "known_error": "As it's run here, against 18 measured levels of s and p elements on a site (13 in Si or Ge), this method was 0.08 eV off on average, or 9% of the gap (36% at worst), and mostly too high, where guessing mid-gap is 32% off. That passed our mark. The tests of the method as it's run here weren't blind: the calculation, and our rules for which values count, were refined after results on those cases had been seen, though nothing was fitted to them."}, "values": {"stable_charges": null, "transition_levels": null}}, "DD-RSH-CAM": {"method": {"name": "DD-RSH-CAM supercell at one k-point, with the atoms relaxed from where r²SCAN left them after a search in PBEsol, and corrected for its size", "program": "Our DFT code, after the semilocal runs in VASP 6.6.1, with our own scripts for the search, the relaxations and the size correction", "known_error": "As it's run here, against 16 measured levels of s and p elements on a site (13 in Si or Ge), this method was 0.10 eV off on average, or 10% of the gap (42% at worst), and mostly too high, where guessing mid-gap is 31% off. That passed our mark. It gave no value for 2 more. The tests of the method as it's run here weren't blind: the calculation, and our rules for which values count, were refined after results on those cases had been seen, though nothing was fitted to them."}, "values": {"stable_charges": null, "transition_levels": null}}}, "agreement": "No functional gave this defect settled charges or levels, so there are none to compare.", "explaining_quantities": {"about": "These are for the first supercell, and the charges that came out stable, except those whose energy is only an estimate. Each functional relaxes from the last one's structure, and stops once it's predicted to gain under 8 meV more (16 in r²SCAN, after its first step), so distances may be a few hundredths of an Å off its own minimum, or still the last one's. One k-point can split bonds that should be equal, by as much as 6% for a soft centre in a narrow gap, and so a splitting of that size doesn't show a real distortion. A guest's move off its site may be false too. Orbitals are Kohn–Sham ones at the supercell's one k-point, which misses the band edges, and count from that functional's own valence-band top with no correction for the cell's charge, so they aren't transition levels. The nearest atoms needn't all be bonded.", "host_band_edges_on_r²SCAN's_structure_with_the_mean_potentials_aligned": {"r²SCAN": {"valence_band_top_eV": 0.0, "conduction_band_bottom_eV": 2.99}, "HSE06": {"valence_band_top_eV": -0.43, "conduction_band_bottom_eV": 3.45}}, "r²SCAN": {"moments_and_shares": "within VASP's atomic spheres", "nearest_atoms_of_the_replaced_atom_Å": {"O": [2.47, 2.47, 2.47, 2.91, 2.91, 2.91, 2.92, 2.92, 2.93]}, "by_charge": {"+3": {"is_settled": false, "nearest_atoms_Å": {"O": [1.63, 1.63, 1.65, 1.69, 2.52, 3.26], "Ti": [2.39], "Pb": [3.17], "Zr": [3.22]}, "guest_off_its_site_Å": 1.09, "largest_move_of_a_host_atom_Å": 1.98, "the_cell's_moment_μB": 1, "moment_on_the_guest_μB": -0.01, "highest_filled_orbital": {"eV": -0.19, "percent_on_the_guest": 0}, "lowest_empty_orbital": {"eV": 0.73, "percent_on_the_guest": 0}}, "0": {"is_settled": false, "nearest_atoms_Å": {"O": [1.56, 1.57, 1.59, 2.93, 3.07], "Zr": [2.68, 3.18], "Ti": [2.71], "Pb": [2.9]}, "guest_off_its_site_Å": 1.45, "largest_move_of_a_host_atom_Å": 0.71, "the_cell's_moment_μB": 0, "highest_filled_orbital": {"eV": -0.23, "percent_on_the_guest": 0}, "lowest_empty_orbital": {"eV": 3.06, "percent_on_the_guest": 0}}}}, "HSE06": {"moments_and_shares": "Hirshfeld's and Voronoi's, in our DFT code", "nearest_atoms_of_the_replaced_atom_Å": {"O": [2.42, 2.43, 2.43, 2.92, 2.92, 2.92, 2.93, 2.93, 2.93]}, "by_charge": {"+3": {"is_settled": false, "nearest_atoms_Å": {"O": [1.62, 1.63, 1.63, 1.71, 2.54], "Ti": [2.39], "Pb": [3.12, 3.28], "Zr": [3.22]}, "guest_off_its_site_Å": 1.07, "largest_move_of_a_host_atom_Å": 2.01, "the_cell's_moment_μB": 1, "moment_on_the_guest_μB": 0.01, "highest_filled_orbital": {"eV": -0.21, "percent_on_the_guest": 0}, "lowest_empty_orbital": {"eV": 2.17, "percent_on_the_guest": 1}}, "0": {"is_settled": false, "nearest_atoms_Å": {"O": [1.55, 1.56, 1.59, 2.92, 3.07], "Zr": [2.67, 3.17], "Ti": [2.72], "Pb": [2.88]}, "guest_off_its_site_Å": 1.46, "largest_move_of_a_host_atom_Å": 0.69, "the_cell's_moment_μB": 0, "highest_filled_orbital": {"eV": -0.26, "percent_on_the_guest": 0}, "lowest_empty_orbital": {"eV": 4.08, "percent_on_the_guest": 0}}, "-1": {"is_settled": false, "nearest_atoms_Å": {"O": [1.55, 1.56, 1.56, 3.01, 3.04], "Zr": [2.63, 3.17], "Ti": [2.67], "Pb": [2.87]}, "guest_off_its_site_Å": 1.45, "largest_move_of_a_host_atom_Å": 0.76, "the_cell's_moment_μB": 1, "moment_on_the_guest_μB": 0.0, "highest_filled_orbital": {"eV": 2.13, "percent_on_the_guest": 0}, "lowest_empty_orbital": {"eV": 4.08, "percent_on_the_guest": 0}}}}, "DD-RSH-CAM": {"moments_and_shares": "Hirshfeld's and Voronoi's, in our DFT code", "nearest_atoms_of_the_replaced_atom_Å": {"O": [2.4, 2.41, 2.41, 2.93, 2.93, 2.93, 2.94, 2.94, 2.94]}, "by_charge": {"+3": {"is_settled": false, "nearest_atoms_Å": {"O": [1.61, 1.62, 1.63, 1.71, 2.54], "Ti": [2.4], "Pb": [3.09, 3.28], "Zr": [3.21]}, "guest_off_its_site_Å": 1.05, "largest_move_of_a_host_atom_Å": 2.01, "the_cell's_moment_μB": 1, "moment_on_the_guest_μB": 0.01, "highest_filled_orbital": {"eV": -0.2, "percent_on_the_guest": 0}, "lowest_empty_orbital": {"eV": 3.22, "percent_on_the_guest": 2}}, "0": {"is_settled": false, "nearest_atoms_Å": {"O": [1.54, 1.55, 1.58, 2.88, 3.07], "Zr": [2.67, 3.16], "Ti": [2.72], "Pb": [2.85]}, "guest_off_its_site_Å": 1.47, "largest_move_of_a_host_atom_Å": 0.69, "the_cell's_moment_μB": 0, "highest_filled_orbital": {"eV": -0.25, "percent_on_the_guest": 0}, "lowest_empty_orbital": {"eV": 4.76, "percent_on_the_guest": 0}}, "-1": {"is_settled": false, "nearest_atoms_Å": {"O": [1.55, 1.54, 1.56, 2.98, 3.04], "Zr": [2.63, 3.16], "Ti": [2.68], "Pb": [2.85]}, "guest_off_its_site_Å": 1.48, "largest_move_of_a_host_atom_Å": 0.75, "the_cell's_moment_μB": 1, "moment_on_the_guest_μB": 0.0, "highest_filled_orbital": {"eV": 1.36, "percent_on_the_guest": 0}, "lowest_empty_orbital": {"eV": 4.75, "percent_on_the_guest": 0}}}}}, "structure": {"host": {"relaxed_in": "r²SCAN", "relaxed_by": "our DFT code", "cell": {"a": 5.734, "c": 14.243}, "sites": [["Pb", "3a", 0, 0, 0], ["Pb", "3a", 0, 0, 0.4975], ["Zr", "3a", 0, 0, 0.7297], ["Ti", "3a", 0, 0, 0.2297], ["O", "9b", 0.1667, 0.8333, 0.2936], ["O", "9b", 0.1768, 0.8232, 0.7988]], "starting_structure": "a calculated one from the Materials Project"}, "defect_in_r²SCAN": {"supercell_vectors_Å": [[5.734, -6.621, -4.748], [-2.867, 8.276, -4.748], [5.734, 6.621, 4.748]], "the_16_nearest_atoms_from_the_guest_by_charge_Å": {"+3, not settled": [["O", 0.09, -1.54, 0.52], ["O", -1.25, 0.56, 0.89], ["O", 1.33, 0.63, 0.74], ["O", 0.04, 0.86, -1.45], ["Ti", -0.09, -0.22, 2.38], ["O", -0.92, 1.81, -1.5], ["Pb", 2.53, -1.7, 0.9], ["Zr", -2.91, 1.36, -0.16], ["O", 2.86, -0.23, -1.55], ["Pb", 0.15, 3.06, 1.16], ["O", -2.97, -0.31, -1.49], ["Zr", 3.07, 1.37, -0.12], ["Zr", -0.14, -3.43, -0.31], ["O", 1.43, -1.18, 3.02], ["O", 0.08, 1.35, 3.31], ["O", 1.5, -2.87, -1.66]], "0, not settled": [["O", -0.8, -1.1, 0.76], ["O", 1.18, 0.05, -1.03], ["O", 0.12, 1.22, 1.01], ["Zr", 1.82, 1.97, -0.01], ["Ti", -1.14, 0.31, 2.44], ["Pb", 1.91, -1.55, 1.55], ["O", 0.35, -2.5, -1.48], ["O", -2.64, 0.93, 1.28], ["Zr", -1.11, -2.98, 0.0], ["Ti", 1.72, -1.39, -2.31], ["O", 0.39, 2.88, -1.42], ["O", 0.36, -0.52, 3.33], ["O", 3.21, 1.01, 1.11], ["O", -2.58, -2.25, -1.41], ["O", 0.27, -0.75, -3.68], ["O", -2.52, 2.73, -1.35]]}}}, "notes": {"on all the methods": ["Charges from +4 to −2 were calculated, in a supercell of 60 atoms whose images lie 10.0 Å apart. There, at one mean-value k-point, away from Γ, VASP relaxed 57 defect structures with PBEsol, and then, with r²SCAN, the best at each charge that the defect held. A relaxation stops, often at its first step in the second functional, once it is predicted to gain under 4 meV more in the first or 8 meV in the second (16 after its first step), and that gain is counted. One that runs out of steps may have up to 50 meV left. The size correction (after Kumagai and Oba) uses a static permittivity of 30 to 177 by axis. Each of two sites of Pb had its own search through the charges. The numbers here are for the site Pb1, on which the defect costs least in PBEsol at a charge of 0.", "At a charge of +4, +2 and 0 at least one starting structure didn't settle, or moved atoms too far out for this cell, and is left out.", "The levels on the other site are only for information, and are from r²SCAN's energies, counted from HSE06's valence-band top. On Pb2 it costs 0.32 eV more in mid-gap, and has (+2/0) at 0.36 eV, though that isn't settled. On Pb2 the levels aren't settled, since at a charge of +2 a rearrangement reached the far half of the cell. Started from the same rearrangement, the perfect supercell gains nothing that matters in PBEsol, so the rearrangement is the defect's own, and reaches too far for this cell. So a lower state on another site may have been missed.", "An electron that might trap itself beside it wasn't sought.", "Only the nearest neighbours are listed, so longer bonds may be left out.", "An element's sites are numbered in the order in which the structure lists them.", "Every value leaves out spin–orbit coupling, which in r²SCAN narrows the host's gap by 0.03 eV (1%).", "The host was relaxed with its symmetry kept. On a coarser k-mesh that both codes took, VASP's gap with the supercell's PAW files differs from our DFT code's in HSE06 by −0.056 eV (−1.4%), and in DD-RSH-CAM by +0.013 eV (+0.3%). The conduction-band bottom is set by our DFT code's gap, so depths below it from VASP's cells would change by as much against VASP's own.", "DD-RSH-CAM's share of exact exchange comes from the electronic permittivity in r²SCAN, and wasn't made self-consistent. Fitted to the screening in the random-phase approximation on r²SCAN's bands, its inverse range is 1.40 Å⁻¹.", "The search can miss a lower structure. In the quickest 59 settled defects of a random sample, twelve further random starting structures at each charge that they held lowered the least energy at some Fermi level by over 0.1 eV in 8, in r²SCAN's first supercell, and by up to 1.3 eV (26% of that gap). This record's search had no such random structures.", "To scale any error here, 0.1 eV is 2.6% of this crystal's gap in HSE06. The tests and other runs of ours that the methods' notes cite mostly used earlier builds of the programs."], "on r²SCAN": ["The band edges are HSE06's, by our DFT code, 3.9 eV apart, with the top placed by VASP. Aligned by the mean electrostatic potential, HSE06's valence-band top lies 0.43 eV below r²SCAN's, and its conduction-band bottom 0.46 eV above r²SCAN's, whose gap is 2.99 eV with the supercell's settings. Unless it is said below, a deep level stays put while those edges move, so its depth changes by that edge's shift.", "The defect's levels aren't settled, since at a charge of +4 and +2 a rearrangement reached the far half of the cell. Started from the same rearrangement, the perfect supercell gains nothing that matters in PBEsol, so the rearrangement is the defect's own, and reaches too far for this cell.", "The study goes on without counting those runs of the defect, so none of the numbers below is settled. As the Fermi level rises through the gap, the defect's charge goes from +3 to 0. (+3/0) lies 0.39 eV above the valence-band top and 3.49 eV below the conduction-band bottom. It takes more than one electron at once (negative U), and there the charge +2 lies 0.40 eV higher and +1 lies 0.29 eV higher with its hole self-trapped (and its self-interaction taken out).", "At a charge of 0, it has 4 O at 1.56 to 2.93 Å, where Pb had 9 O at 2.44 to 2.92 Å (of which 5 O are now 3.07 to 4.38 Å away), and lies 1.5 Å off the site, and one O atom has moved 0.7 Å towards the defect's site. At a charge of +3, with one unpaired electron and 84% of the atoms' spin on two O, it has 5 O at 1.63 to 2.52 Å, where Pb had 9 O at 2.44 to 2.92 Å (of which 4 O are now 3.26 to 3.67 Å away), and lies 1.1 Å off the site, and one O atom has moved 2.0 Å towards the defect's site, and two O have formed a bond of 1.35 Å.", "Formation energy, not settled: 1.98 eV with the Fermi level in mid-gap (0.81 eV at the valence-band top and 1.98 eV at the conduction-band bottom), under the conditions of growth that favour the defect most, with chemical potentials, counted from the elements at 0 K, of −4.85 eV for Be and −1.39 eV for Pb, in equilibrium with solid PbO from the Materials Project and solid BeO from the Materials Project. These energies put the crystal 31 meV per atom above its competing phases of other formulas, so it is taken as level with them, which narrows the chemical potentials' range or fixes them.", "At a charge of +3 the defect can capture an electron from the conduction-band bottom, which frees 3.09 eV. Its luminescence isn't settled, since its levels aren't, so these numbers are only for information. The atoms then move, by 6.2 amu^½ Å in mass-weighted distance, and give 1.26 eV to phonons, so the emission peaks at 1.83 eV. Of that relaxation, 0.33 eV is the correction for the cell's size, mostly for the ions' polarisation beyond it. The motion and its forces are only those within the cell. By the forces that set off that motion, the phonons' mean energy is 86 meV, and so the Huang–Rhys factor is 15. That makes the band 0.77 eV wide at half its height in the cold, and 0.80 eV at 300 K. The two states' parabolas cross 0.67 eV up, which is the classical barrier to capture without light. Any error in HSE06's gap passes into these energies. This capture is at the level (+3/+2), 0.79 eV above the valence-band top and 3.09 eV below the conduction-band bottom. That isn't among the levels above, since the state at a charge of +2 misses being stable by 0.40 eV where it comes nearest. In that state, it has 5 O at 1.63 to 2.67 Å, where Pb had 9 O at 2.44 to 2.92 Å (of which 4 O are now 3.19 to 3.83 Å away), and lies 1.1 Å off the site, and one O atom has moved 1.6 Å towards the defect's site, and two O have formed a bond of 1.49 Å.", "These further numbers aren't settled. States at a charge of +4 and +2 aren't counted, since a rearrangement reached the far half of the cell. A state at a charge of −1 isn't counted, since a carrier is too loosely held for this method to be trusted on its energy. If they are counted, then by r²SCAN's own states, at +4, +3, +2, 0 and −1, without the trapped one, (+4/0) lies 0.61 eV above the valence-band top, (0/−1) lies 0.06 eV below the conduction-band bottom and the uncounted state at a charge of +2 misses being stable by 0.23 eV. A carrier in a wide orbital is counted from its band edge there, and moves with it from r²SCAN to HSE06. The energy of so spread an electron depends on the cell. At its one k-point, the perfect crystal's lowest empty level lies 0.07 eV above the conduction-band bottom.", "The chemical potentials rest on energies at 0 K in r²SCAN, by our DFT code, of the elements, the host and any competing phases, each relaxed within its symmetry and searched for lower magnetic states in small cells. Those phases were picked from lists of known and predicted crystals by earlier calculations and learned potentials' estimates, so one may have been missed. Unmeasured cells that seem to be only the host with a little of the guest weren't counted.", "The formation energy depends only on the difference between the two chemical potentials, and other pairs may give the same."], "on HSE06": ["The defect's levels aren't settled, since at a charge of +4 and +2 a rearrangement reached the far half of the cell. Started from the same rearrangement, the perfect supercell gains nothing that matters in PBEsol, so the rearrangement is the defect's own, and reaches too far for this cell. The study goes on without counting those runs of the defect, so none of the numbers below is settled.", "Our DFT code then relaxed the perfect cell and eight of the defect's structures in HSE06, on the same lattice. The perfect cell's atoms moved by up to 0.04 Å, which gained 0.07 eV, and the defect's structures were given the same moves beforehand. The valence-band top and the gap of 3.92 eV are HSE06's by our DFT code for the crystal's own cell, whose atoms were relaxed likewise, but on a k-mesh and with its symmetry kept. That widened the gap by 0.04 eV.", "At each structure's end our DFT code searched for a lower electronic state, with the net spin free. The atoms were held in that search, so it can miss a state that is lower only once they have moved. For the states that count it found none more than 0.03 eV lower.", "As the Fermi level rises through the gap, the defect's charge goes from +3 to 0, then −1. (+3/0) lies 0.52 eV above the valence-band top and 3.39 eV below the conduction-band bottom. It takes more than one electron at once (negative U), and there the charge +2 lies 0.48 eV higher and +1 lies 0.64 eV higher. (0/−1) lies 3.13 eV above the valence-band top and 0.79 eV below the conduction-band bottom.", "Counting from the valence-band top, the study from r²SCAN's energies, in HSE06's gap of 3.88 eV on r²SCAN's structure, has (+3/0) at 0.39 eV.", "At a charge of 0, it has 3 O at 1.55 to 1.59 Å, where Pb had 3 O at 2.40 Å (of which 1 O is now 3.07 Å away), and lies 1.5 Å off the site. At a charge of −1, with one unpaired electron and 85% of the atoms' spin on one Ti, it has 3 O at 1.56 Å, where Pb had 3 O at 2.40 Å (of which 1 O is now 3.04 Å away), and lies 1.4 Å off the site, and one O atom has moved 0.8 Å towards the defect's site. At a charge of +3, with one unpaired electron and 91% of the atoms' spin on two O, it has 4 O at 1.62 to 1.71 Å, where Pb had 3 O at 2.40 Å, and lies 1.1 Å off the site, and one O atom has moved 2.0 Å towards the defect's site, and two O have formed a bond of 1.31 Å.", "The defect's own relaxation in HSE06 gained 0.30 eV at +4, 0.15 eV at +3, 0.09 eV at +2, 0.10 eV at +1, 0.05 eV at 0 and 0.36 eV at −1.", "At a charge of +3 the defect can capture an electron from the conduction-band bottom, which frees 2.92 eV. Its luminescence isn't settled, since its levels aren't, so these numbers are only for information. The atoms then move, by 6.8 amu^½ Å in mass-weighted distance, and give 1.46 eV to phonons, so the emission peaks at 1.46 eV. Of that relaxation, 0.35 eV is the correction for the cell's size, mostly for the ions' polarisation beyond it. The motion and its forces are only those within the cell. By the forces that set off that motion, the phonons' mean energy is 101 meV, and so the Huang–Rhys factor is 14. That makes the band 0.90 eV wide at half its height in the cold, and 0.92 eV at 300 K. The two states' parabolas cross 0.36 eV up, which is the classical barrier to capture without light. Any error in HSE06's gap passes into these energies. This capture is at the level (+3/+2), 1.00 eV above the valence-band top and 2.92 eV below the conduction-band bottom. That isn't among the levels above, since the state at a charge of +2 misses being stable by 0.48 eV where it comes nearest. In that state, it has 4 O at 1.62 to 1.80 Å, where Pb had 3 O at 2.40 Å, and lies 1.1 Å off the site, and one O atom has moved 1.6 Å towards the defect's site, and two O have formed a bond of 1.45 Å.", "These further numbers aren't settled. States at a charge of +4 and +2 aren't counted, since a rearrangement reached the far half of the cell before the hybrid's own relaxation. If they are counted, then by HSE06's own states, at +4, +3, +2, +1, 0 and −1, (+4/+3) lies 0.50 eV above the valence-band top, and the uncounted state at a charge of +2 misses being stable by 0.15 eV."], "on DD-RSH-CAM": ["The defect's levels aren't settled, since at a charge of +4 and +2 a rearrangement reached the far half of the cell. Started from the same rearrangement, the perfect supercell gains nothing that matters in PBEsol, so the rearrangement is the defect's own, and reaches too far for this cell. The study goes on without counting those runs of the defect, so none of the numbers below is settled.", "Our DFT code then relaxed the perfect cell and eight of the defect's structures in DD-RSH-CAM, on the same lattice. The perfect cell's atoms moved by up to 0.06 Å, which gained 0.17 eV, and the defect's structures were given the same moves beforehand. The valence-band top and the gap of 4.42 eV are DD-RSH-CAM's by our DFT code for the crystal's own cell, whose atoms were relaxed likewise, but on a k-mesh and with its symmetry kept. That widened the gap by 0.05 eV. DD-RSH-CAM's share of exact exchange falls from 100% at short range to 16% at long range, which is the inverse of the crystal's electronic permittivity, and is half way between at 0.3 Å. Where a band edge is made of d levels whose shell isn't full, DD-RSH-CAM's gap can be far too wide: by 1 to 3 eV in the monoxides from MnO to NiO (Liu et al., 2020, J. Phys.: Condens. Matter 32, 015502). In our tests it is 0.7 eV too wide in TiO₂, whose shell is empty, and in LiCoO₂, whose cobalt has no moment, it is 6.5 eV where HSE06 gives 4.2.", "At each structure's end our DFT code searched for a lower electronic state, with the net spin free. The atoms were held in that search, so it can miss a state that is lower only once they have moved. For the states that count it found none more than 0.03 eV lower.", "As the Fermi level rises through the gap, the defect's charge goes from +3 to 0, then −1. (+3/0) lies 0.86 eV above the valence-band top and 3.56 eV below the conduction-band bottom. It takes more than one electron at once (negative U), and there the charge +2 lies 0.58 eV higher and +1 lies 0.45 eV higher. (0/−1) lies 3.16 eV above the valence-band top and 1.26 eV below the conduction-band bottom.", "Counting from the valence-band top, the study from r²SCAN's energies, in HSE06's gap of 3.9 eV, has (+3/0) at 0.39 eV. That puts (+3/0) 3.49 eV below HSE06's conduction-band bottom.", "At a charge of 0, it has 3 O at 1.54 to 1.58 Å, where Pb had 3 O at 2.38 Å (of which 1 O is now 3.07 Å away), and lies 1.5 Å off the site. At a charge of −1, with one unpaired electron and 87% of the atoms' spin on one Ti, it has 3 O at 1.55 Å, where Pb had 3 O at 2.38 Å (of which 1 O is now 3.04 Å away), and lies 1.5 Å off the site, and one O atom has moved 0.7 Å towards the defect's site. At a charge of +3, with one unpaired electron and 93% of the atoms' spin on two O, it has 4 O at 1.61 to 1.71 Å, where Pb had 3 O at 2.38 Å, and lies 1.1 Å off the site, and one O atom has moved 2.0 Å towards the defect's site, and two O have formed a bond of 1.29 Å.", "The defect's own relaxation in DD-RSH-CAM gained 0.51 eV at +4, 0.34 eV at +3, 0.25 eV at +2, 0.26 eV at +1, 0.15 eV at 0 and 0.59 eV at −1.", "At a charge of −1 the defect can capture a hole from the valence-band top, which frees 3.16 eV. Its luminescence isn't settled, since its levels aren't, so these numbers are only for information. The atoms then move, by 6.0 amu^½ Å in mass-weighted distance, and give 1.07 eV to phonons, so the emission peaks at 2.09 eV. Of that relaxation, 0.22 eV is the correction for the cell's size, mostly for the ions' polarisation beyond it. The motion and its forces are only those within the cell. By the forces that set off that motion, the phonons' mean energy is 79 meV, and so the Huang–Rhys factor is 13. That makes the band 0.69 eV wide at half its height in the cold, and 0.72 eV at 300 K. The two states' parabolas cross 1.0 eV up, which is the classical barrier to capture without light. Any error in DD-RSH-CAM's gap passes into these energies.", "These further numbers aren't settled. States at a charge of +4 and +2 aren't counted, since a rearrangement reached the far half of the cell before the hybrid's own relaxation. If they are counted, then by DD-RSH-CAM's own states, at +4, +3, +2, +1, 0 and −1, (+4/+3) lies 0.19 eV above the valence-band top, and the uncounted state at a charge of +2 misses being stable by 0.34 eV."]}, "run_times": ["HSE06 single point, with a search for lower states, in our DFT code, 2 runs (60 atoms): 124 to 232 s each on 8 vCPUs (AMD EPYC, Intel Xeon).", "HSE06 relaxation, with a search for lower states, in our DFT code, 10 runs (60 atoms): 218 to 1,701 s each on 8 vCPUs (AMD EPYC, Intel Xeon).", "HSE06 band edges of the host in our DFT code (10 atoms): 26 s on 16 vCPUs (AMD EPYC).", "HSE06 relaxation of the host's own cell in our DFT code (10 atoms): 149 s on 8 vCPUs (Intel Xeon).", "HSE06 band edges of the host in our DFT code (10 atoms): 80 s on 8 vCPUs (Intel Xeon).", "DD-RSH-CAM single point, with a search for lower states, in our DFT code, 2 runs (60 atoms): 430 to 562 s each on 8 vCPUs (AMD EPYC, Intel Xeon).", "DD-RSH-CAM relaxation, with a search for lower states, in our DFT code, 10 runs (60 atoms): 348 to 6,349 s each on 8 vCPUs (AMD EPYC, Intel Xeon).", "DD-RSH-CAM band edges of the host in our DFT code (10 atoms): 46 s on 16 vCPUs (AMD EPYC).", "DD-RSH-CAM relaxation of the host's own cell in our DFT code (10 atoms): 126 s on 8 vCPUs (AMD EPYC).", "DD-RSH-CAM band edges of the host in our DFT code (10 atoms): 94 s on 8 vCPUs (AMD EPYC)."]}